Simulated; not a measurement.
{"material": "amorphous Hf₀.₆Zr₀.₄O₂ on GaN", "family": "amorphous insulators on GaN and silicon carbide", "design": {"channel": "GaN", "host": "Hf", "guest": "Zr", "share": 0.4, "nitrogen": 0}, "what": "one periodic stack of amorphous Hf₀.₆Zr₀.₄O₂ and GaN(0001), with two interfaces", "formula": "Ga120Hf21Zr14H18N120O79", "method": "Quenched from the melt with the learned potential PET-MAD, and partly relaxed in r²SCAN with the channel's inner planes held. The barriers use this stack's line-up, HSE06 edges for the channel, and dielectric-dependent PBE0 edges for the vibrating glass. The channel is two mirrored halves, whose backs are capped with hydrogen and face each other across a gap.", "check_against_measurements": {"summary": "Barriers for holes were compared with 18 photoemission values from three groups, mostly of simple oxides on GaN. A change of insulator within one group's values was 0.63 eV off, against 1.03 eV for predicting no change, but among the metal oxides alone it was hardly better than predicting no change. Barriers for electrons failed the same check (1.6 eV off, no better than no change), and oxynitrides, the interface's own dipole and the other properties are unchecked.", "properties": {"barrier for holes": {"bar": "missed, with an error in a change of 0.63 eV, where 0.5 was allowed and predicting no change gives 1.03", "least_change_taken_as_resolved": "0.65 eV"}}, "failed": {"barrier for electrons": "an error in a change of 1.63 eV, against a bar of 0.50 and 1.60 for predicting no change"}}, "known_limit": "Against 12 measured cases on GaN and SiC, ten of this method's conduction edges were within about 0.8 eV, as often high as low. MgO's was about 3 eV too low, and that of an oxide of Al and Ti 1.5 eV too high. So a change in the barrier for electrons between insulators was no better than predicting none.", "caveats": ["By our own rule, a cell is partly crystallised if its cations' strongest Bragg peak is over half a perfect crystal's. Glassy ones have 0.15 to 0.4 of it, and some lie between.", "The hybrid's gaps of these glasses can miss those of real films by about 2 eV either way. Silica's is 9.9 eV against a measured 8.9 (Afanas'ev and Stesmans, 2000), and MgO's barriers on GaN are 2.3 eV for holes and 0.1 for electrons, against a measured 1.2 and 2.8 (Supardan and colleagues, 2019)."], "against_photoemission": "This very pair wasn't compared. In the check's HfO₂ on GaN, the barrier for holes is 0.31 eV above the median of 2 series of measurements (whose values span 1.3 eV). This design may miss by another amount.", "quench_ps": 13.8, "partly_crystallised": false, "strongest_bragg_peak_of_the_cations": 0.44, "barriers_ev": {"electrons": 1.18, "holes": 1.463}, "r2scan_gap_at_one_k_point_ev": 2.201, "largest_force_left_ev_angstrom": 0.043, "structure_from_learned_potential": {"lattice_angstrom": [[9.567, 5.524, 0.0], [-9.567, 5.524, 0.0], [0.0, 0.0, 46.569]], "sites_fractional": [["Ga", 0.9991, 0.4963, 0.6019], ["Ga", 0.1674, 0.8264, 0.6034], ["Ga", 0.9972, 0.9961, 0.6025], ["Ga", 0.1692, 0.3288, 0.603], ["Ga", 0.3305, 0.6581, 0.6031], ["Ga", 0.3296, 0.1574, 0.6027], ["Ga", 0.5017, 0.4963, 0.6014], ["Ga", 0.6657, 0.8271, 0.6016], ["Ga", 0.4998, 0.9962, 0.6025], ["Ga", 0.6656, 0.3259, 0.6009], ["Ga", 0.8311, 0.664, 0.6009], ["Ga", 0.8308, 0.1582, 0.6036], ["N", 0.1663, 0.6613, 0.5886], ["N", 0.332, 0.9931, 0.5886], ["N", 0.1655, 0.1617, 0.5887], ["N", 0.3327, 0.4951, 0.5883], ["N", 0.4964, 0.827, 0.5898], ["N", 0.4972, 0.3253, 0.5893], ["N", 0.6652, 0.6622, 0.5873], ["N", 0.8323, 0.9955, 0.588], ["N", 0.6667, 0.1601, 0.5882], ["N", 0.8323, 0.4951, 0.5879], ["N", 0.0027, 0.8314, 0.5896], ["N", 0.9994, 0.3276, 0.5905], ["Ga", 0.1669, 0.6664, 0.5468], ["Ga", 0.3331, 0.999, 0.5469], ["Ga", 0.1666, 0.1661, 0.5469], ["Ga", 0.333, 0.4995, 0.5467], ["Ga", 0.4993, 0.8324, 0.5472], ["Ga", 0.4994, 0.332, 0.5469], ["Ga", 0.6664, 0.6663, 0.5461], ["Ga", 0.8335, 0.9998, 0.5467], ["Ga", 0.6669, 0.1655, 0.5466], ["Ga", 0.8334, 0.4994, 0.5464], ["Ga", 0.0011, 0.8337, 0.5471], ["Ga", 0.9999, 0.3322, 0.5475], ["N", 0.0, 0.5, 0.533], ["N", 0.1667, 0.8333, 0.533], ["N", 0.0, 0.0, 0.533], ["N", 0.1667, 0.3333, 0.533], ["N", 0.3333, 0.6667, 0.533], ["N", 0.3333, 0.1667, 0.533], ["N", 0.5, 0.5, 0.533], ["N", 0.6667, 0.8333, 0.533], ["N", 0.5, 0.0, 0.533], ["N", 0.6667, 0.3333, 0.533], ["N", 0.8333, 0.6667, 0.533], ["N", 0.8333, 0.1667, 0.533], ["Ga", 0.0, 0.5, 0.491], ["Ga", 0.1667, 0.8333, 0.491], ["Ga", 0.0, 0.0, 0.491], ["Ga", 0.1667, 0.3333, 0.491], ["Ga", 0.3333, 0.6667, 0.491], ["Ga", 0.3333, 0.1667, 0.491], ["Ga", 0.5, 0.5, 0.491], ["Ga", 0.6667, 0.8333, 0.491], ["Ga", 0.5, 0.0, 0.491], ["Ga", 0.6667, 0.3333, 0.491], ["Ga", 0.8333, 0.6667, 0.491], ["Ga", 0.8333, 0.1667, 0.491], ["N", 0.1667, 0.6667, 0.4772], ["N", 0.3333, 1.0, 0.4772], ["N", 0.1667, 0.1667, 0.4772], ["N", 0.3333, 0.5, 0.4772], ["N", 0.5, 0.8333, 0.4772], ["N", 0.5, 0.3333, 0.4772], ["N", 0.6667, 0.6667, 0.4772], ["N", 0.8333, 1.0, 0.4772], ["N", 0.6667, 0.1667, 0.4772], ["N", 0.8333, 0.5, 0.4772], ["N", 0.0, 0.8333, 0.4772], ["N", 1.0, 0.3333, 0.4772], ["Ga", 0.1667, 0.6667, 0.4352], ["Ga", 0.3333, 1.0, 0.4352], ["Ga", 0.1667, 0.1667, 0.4352], ["Ga", 0.3333, 0.5, 0.4352], ["Ga", 0.5, 0.8333, 0.4352], ["Ga", 0.5, 0.3333, 0.4352], ["Ga", 0.6667, 0.6667, 0.4352], ["Ga", 0.8333, 1.0, 0.4352], ["Ga", 0.6667, 0.1667, 0.4352], ["Ga", 0.8333, 0.5, 0.4352], ["Ga", 0.0, 0.8333, 0.4352], ["Ga", 1.0, 0.3333, 0.4352], ["N", 0.0, 0.5, 0.4214], ["N", 0.1667, 0.8333, 0.4214], ["N", 0.0, 0.0, 0.4214], ["N", 0.1667, 0.3333, 0.4214], ["N", 0.3333, 0.6667, 0.4214], ["N", 0.3333, 0.1667, 0.4214], ["N", 0.5, 0.5, 0.4214], ["N", 0.6667, 0.8333, 0.4214], ["N", 0.5, 0.0, 0.4214], ["N", 0.6667, 0.3333, 0.4214], ["N", 0.8333, 0.6667, 0.4214], ["N", 0.8333, 0.1667, 0.4214], ["Ga", 0.0, 0.5, 0.3794], ["Ga", 0.1667, 0.8333, 0.3794], ["Ga", 0.0, 0.0, 0.3794], ["Ga", 0.1667, 0.3333, 0.3794], ["Ga", 0.3333, 0.6667, 0.3794], ["Ga", 0.3333, 0.1667, 0.3794], ["Ga", 0.5, 0.5, 0.3794], ["Ga", 0.6667, 0.8333, 0.3794], ["Ga", 0.5, 0.0, 0.3794], ["Ga", 0.6667, 0.3333, 0.3794], ["Ga", 0.8333, 0.6667, 0.3794], ["Ga", 0.8333, 0.1667, 0.3794], ["N", 0.1667, 0.6667, 0.3657], ["N", 0.3333, 1.0, 0.3657], ["N", 0.1667, 0.1667, 0.3657], ["N", 0.3333, 0.5, 0.3657], ["N", 0.5, 0.8333, 0.3657], ["N", 0.5, 0.3333, 0.3657], ["N", 0.6667, 0.6667, 0.3657], ["N", 0.8333, 1.0, 0.3657], ["N", 0.6667, 0.1667, 0.3657], ["N", 0.8333, 0.5, 0.3657], ["N", 0.0, 0.8333, 0.3657], ["N", 1.0, 0.3333, 0.3657], ["H", 0.3333, 1.0, 0.3438], ["H", 0.1667, 0.1667, 0.3438], ["H", 0.3333, 0.5, 0.3438], ["H", 0.5, 0.8333, 0.3438], ["H", 0.6667, 0.6667, 0.3438], ["H", 0.6667, 0.1667, 0.3438], ["H", 0.8333, 0.5, 0.3438], ["H", 0.0, 0.8333, 0.3438], ["H", 1.0, 0.3333, 0.3438], ["Ga", 0.9995, 0.5045, 0.0005], ["Ga", 0.1678, 0.8406, 0.0005], ["Ga", 0.9909, 0.9974, 0.9999], ["Ga", 0.1594, 0.329, 0.0013], ["Ga", 0.3295, 0.6715, 0.0017], ["Ga", 0.3326, 0.1714, 1.0], ["Ga", 0.5008, 0.5054, 0.9991], ["Ga", 0.6606, 0.8356, 0.0015], ["Ga", 0.5005, 0.0041, 0.9999], ["Ga", 0.6671, 0.3359, 0.9975], ["Ga", 0.8303, 0.6682, 0.9986], ["Ga", 0.8303, 0.1703, 0.9976], ["N", 0.1629, 0.6713, 0.0144], ["N", 0.3337, 0.0047, 0.0143], ["N", 0.1611, 0.1638, 0.0135], ["N", 0.3284, 0.4998, 0.0132], ["N", 0.495, 0.836, 0.0145], ["N", 0.5021, 0.3385, 0.0125], ["N", 0.6651, 0.6694, 0.0141], ["N", 0.8286, 0.0049, 0.0139], ["N", 0.6672, 0.1709, 0.013], ["N", 0.8316, 0.503, 0.013], ["N", 0.9979, 0.8348, 0.0131], ["N", 0.9962, 0.3354, 0.0134], ["Ga", 0.1659, 0.6672, 0.056], ["Ga", 0.3337, 0.0006, 0.0557], ["Ga", 0.166, 0.1658, 0.0556], ["Ga", 0.3332, 0.4998, 0.0555], ["Ga", 0.4996, 0.8341, 0.0561], ["Ga", 0.5011, 0.3343, 0.0549], ["Ga", 0.6667, 0.6667, 0.0556], ["Ga", 0.8329, 0.0014, 0.0556], ["Ga", 0.6674, 0.1676, 0.055], ["Ga", 0.8326, 0.5004, 0.0551], ["Ga", 0.9995, 0.8332, 0.0553], ["Ga", 0.9989, 0.3331, 0.0555], ["N", 0.0, 0.5, 0.0695], ["N", 0.1667, 0.8333, 0.0695], ["N", 0.0, 0.0, 0.0695], ["N", 0.1667, 0.3333, 0.0695], ["N", 0.3333, 0.6667, 0.0695], ["N", 0.3333, 0.1667, 0.0695], ["N", 0.5, 0.5, 0.0695], ["N", 0.6667, 0.8333, 0.0695], ["N", 0.5, 0.0, 0.0695], ["N", 0.6667, 0.3333, 0.0695], ["N", 0.8333, 0.6667, 0.0695], ["N", 0.8333, 0.1667, 0.0695], ["Ga", 0.0, 0.5, 0.1115], ["Ga", 0.1667, 0.8333, 0.1115], ["Ga", 0.0, 0.0, 0.1115], ["Ga", 0.1667, 0.3333, 0.1115], ["Ga", 0.3333, 0.6667, 0.1115], ["Ga", 0.3333, 0.1667, 0.1115], ["Ga", 0.5, 0.5, 0.1115], ["Ga", 0.6667, 0.8333, 0.1115], ["Ga", 0.5, 0.0, 0.1115], ["Ga", 0.6667, 0.3333, 0.1115], ["Ga", 0.8333, 0.6667, 0.1115], ["Ga", 0.8333, 0.1667, 0.1115], ["N", 0.1667, 0.6667, 0.1253], ["N", 0.3333, 1.0, 0.1253], ["N", 0.1667, 0.1667, 0.1253], ["N", 0.3333, 0.5, 0.1253], ["N", 0.5, 0.8333, 0.1253], ["N", 0.5, 0.3333, 0.1253], ["N", 0.6667, 0.6667, 0.1253], ["N", 0.8333, 1.0, 0.1253], ["N", 0.6667, 0.1667, 0.1253], ["N", 0.8333, 0.5, 0.1253], ["N", 0.0, 0.8333, 0.1253], ["N", 1.0, 0.3333, 0.1253], ["Ga", 0.1667, 0.6667, 0.1673], ["Ga", 0.3333, 1.0, 0.1673], ["Ga", 0.1667, 0.1667, 0.1673], ["Ga", 0.3333, 0.5, 0.1673], ["Ga", 0.5, 0.8333, 0.1673], ["Ga", 0.5, 0.3333, 0.1673], ["Ga", 0.6667, 0.6667, 0.1673], ["Ga", 0.8333, 1.0, 0.1673], ["Ga", 0.6667, 0.1667, 0.1673], ["Ga", 0.8333, 0.5, 0.1673], ["Ga", 0.0, 0.8333, 0.1673], ["Ga", 1.0, 0.3333, 0.1673], ["N", 0.0, 0.5, 0.1811], ["N", 0.1667, 0.8333, 0.1811], ["N", 0.0, 0.0, 0.1811], ["N", 0.1667, 0.3333, 0.1811], ["N", 0.3333, 0.6667, 0.1811], ["N", 0.3333, 0.1667, 0.1811], ["N", 0.5, 0.5, 0.1811], ["N", 0.6667, 0.8333, 0.1811], ["N", 0.5, 0.0, 0.1811], ["N", 0.6667, 0.3333, 0.1811], ["N", 0.8333, 0.6667, 0.1811], ["N", 0.8333, 0.1667, 0.1811], ["Ga", 0.0, 0.5, 0.2231], ["Ga", 0.1667, 0.8333, 0.2231], ["Ga", 0.0, 0.0, 0.2231], ["Ga", 0.1667, 0.3333, 0.2231], ["Ga", 0.3333, 0.6667, 0.2231], ["Ga", 0.3333, 0.1667, 0.2231], ["Ga", 0.5, 0.5, 0.2231], ["Ga", 0.6667, 0.8333, 0.2231], ["Ga", 0.5, 0.0, 0.2231], ["Ga", 0.6667, 0.3333, 0.2231], ["Ga", 0.8333, 0.6667, 0.2231], ["Ga", 0.8333, 0.1667, 0.2231], ["N", 0.1667, 0.6667, 0.2368], ["N", 0.3333, 1.0, 0.2368], ["N", 0.1667, 0.1667, 0.2368], ["N", 0.3333, 0.5, 0.2368], ["N", 0.5, 0.8333, 0.2368], ["N", 0.5, 0.3333, 0.2368], ["N", 0.6667, 0.6667, 0.2368], ["N", 0.8333, 1.0, 0.2368], ["N", 0.6667, 0.1667, 0.2368], ["N", 0.8333, 0.5, 0.2368], ["N", 0.0, 0.8333, 0.2368], ["N", 1.0, 0.3333, 0.2368], ["H", 0.3333, 1.0, 0.2587], ["H", 0.1667, 0.1667, 0.2587], ["H", 0.3333, 0.5, 0.2587], ["H", 0.5, 0.8333, 0.2587], ["H", 0.6667, 0.6667, 0.2587], ["H", 0.6667, 0.1667, 0.2587], ["H", 0.8333, 0.5, 0.2587], ["H", 0.0, 0.8333, 0.2587], ["H", 1.0, 0.3333, 0.2587], ["O", 0.3346, 0.4267, 0.9046], ["Hf", 0.3624, 0.0326, 0.9402], ["O", 0.8533, 0.7148, 0.8575], ["O", 0.3284, 0.8104, 0.6922], ["Zr", 0.7641, 0.8007, 0.9391], ["O", 0.7056, 0.3456, 0.9584], ["O", 0.5025, 0.0196, 0.9607], ["Hf", 0.1609, 0.1317, 0.762], ["O", 0.5092, 0.6603, 0.6929], ["O", 0.682, 0.8299, 0.6403], ["O", 0.6824, 0.4745, 0.6952], ["O", 0.6634, 0.9888, 0.6905], ["Hf", 0.141, 0.4228, 0.8804], ["O", 0.3003, 0.6578, 0.9619], ["Zr", 0.2987, 0.2299, 0.8907], ["O", 0.5535, 0.9848, 0.7439], ["O", 0.1372, 0.9907, 0.7965], ["Hf", 0.609, 0.2989, 0.8666], ["O", 0.1746, 0.273, 0.8611], ["O", 0.196, 0.8103, 0.6431], ["O", 0.9337, 0.9994, 0.8377], ["O", 0.6459, 0.8358, 0.9624], ["Hf", 0.8276, 0.4581, 0.7248], ["Zr", 0.9351, 0.5946, 0.8681], ["O", 0.9838, 0.6026, 0.9094], ["O", 0.9175, 0.3576, 0.7435], ["O", 0.0027, 0.1505, 0.6936], ["Hf", 0.4862, 0.8132, 0.7204], ["O", 0.6887, 0.3205, 0.6405], ["O", 0.2409, 0.0696, 0.8583], ["O", 0.0699, 0.6713, 0.8041], ["Hf", 0.9873, 0.1429, 0.934], ["O", 0.1381, 0.7583, 0.8591], ["O", 0.1825, 0.3182, 0.7445], ["O", 0.0095, 0.5195, 0.9599], ["O", 0.8215, 0.3337, 0.69], ["Zr", 0.6579, 0.6368, 0.7153], ["O", 0.83, 0.7502, 0.7928], ["O", 0.8354, 0.6392, 0.7385], ["O", 0.2093, 0.2536, 0.7967], ["O", 0.9997, 0.5167, 0.642], ["Hf", 0.3096, 0.4939, 0.9446], ["O", 0.8582, 0.202, 0.9572], ["O", 0.7336, 0.4527, 0.8382], ["O", 0.2182, 0.5666, 0.9127], ["O", 0.9885, 0.9414, 0.7491], ["O", 0.3015, 0.6168, 0.643], ["Hf", 0.0426, 0.3157, 0.718], ["Hf", 0.1592, 0.6866, 0.9349], ["O", 0.1959, 0.3199, 0.6426], ["Hf", 0.6719, 0.1556, 0.6688], ["O", 0.8648, 0.9653, 0.907], ["Hf", 0.6932, 0.6002, 0.82], ["Zr", 0.3571, 0.4959, 0.7723], ["O", 0.6676, 0.1483, 0.7991], ["O", 0.6369, 0.7092, 0.9011], ["O", 0.4835, 0.5228, 0.9602], ["O", 0.944, 0.9842, 0.9611], ["Zr", 0.3662, 0.4929, 0.6674], ["O", 0.1935, 0.8537, 0.9601], ["Hf", 0.0305, 0.7941, 0.7815], ["Hf", 0.1649, 0.639, 0.6693], ["O", 0.6517, 0.2993, 0.7411], ["Zr", 0.4745, 0.2877, 0.7182], ["O", 0.0444, 0.4886, 0.8532], ["Hf", 0.5865, 0.9816, 0.8255], ["Hf", 0.3338, 0.9808, 0.6683], ["O", 0.2896, 0.8681, 0.9082], ["Hf", 0.2089, 0.6469, 0.8282], ["Zr", 0.8057, 0.9521, 0.6683], ["O", 0.7683, 0.3727, 0.8923], ["O", 0.8236, 0.6487, 0.6395], ["O", 0.8351, 0.8098, 0.694], ["O", 0.8055, 0.1293, 0.6431], ["O", 0.6164, 0.6923, 0.8443], ["O", 0.2584, 0.5497, 0.7994], ["O", 0.4945, 0.1463, 0.6901], ["O", 0.8579, 0.097, 0.7581], ["O", 0.9897, 0.0143, 0.6424], ["Hf", 0.7102, 0.1572, 0.7592], ["O", 0.3357, 0.3106, 0.6893], ["O", 0.1489, 0.134, 0.9164], ["Zr", 0.3181, 0.9409, 0.8676], ["O", 0.5047, 0.4689, 0.7365], ["O", 0.821, 0.6841, 0.9595], ["O", 0.1186, 0.7947, 0.745], ["O", 0.6633, 0.7978, 0.7386], ["Zr", 0.159, 0.1514, 0.6673], ["Zr", 0.7909, 0.8735, 0.8677], ["O", 0.9845, 0.6252, 0.693], ["O", 0.1524, 0.3181, 0.9601], ["O", 0.3836, 0.6508, 0.7461], ["O", 0.2932, 0.1103, 0.6417], ["O", 0.3283, 0.1572, 0.7443], ["O", 0.6519, 0.888, 0.7978], ["O", 0.4319, 0.1536, 0.9001], ["O", 0.3215, 0.5843, 0.8593], ["O", 0.5231, 0.1042, 0.8514], ["O", 0.6785, 0.9612, 0.859], ["Hf", 0.4848, 0.5757, 0.8755], ["O", 0.164, 0.9793, 0.6902], ["Zr", 0.0106, 0.8174, 0.7139], ["Zr", 0.1297, 0.1198, 0.8306], ["Zr", 0.8549, 0.3707, 0.934], ["O", 0.1634, 0.478, 0.6927], ["O", 0.9847, 0.2969, 0.9075], ["O", 0.4943, 0.3975, 0.8671], ["O", 0.4999, 0.0198, 0.6422], ["Hf", 0.8203, 0.5007, 0.6607], ["O", 0.3341, 0.1666, 0.961], ["Hf", 0.7875, 0.8994, 0.7702], ["O", 0.3767, 0.8489, 0.8329], ["O", 0.5255, 0.5224, 0.7955], ["O", 0.4962, 0.4984, 0.6404]]}, "structure_after_r2scan": {"lattice_angstrom": [[9.567, 5.524, 0.0], [-9.567, 5.524, 0.0], [0.0, 0.0, 46.569]], "sites_fractional": [["Ga", 0.0014, 0.4976, 0.6019], ["Ga", 0.1697, 0.828, 0.6033], ["Ga", 0.9991, 0.9972, 0.6027], ["Ga", 0.1709, 0.3299, 0.6032], ["Ga", 0.3329, 0.6595, 0.6029], ["Ga", 0.3317, 0.1588, 0.6028], ["Ga", 0.5034, 0.4973, 0.6016], ["Ga", 0.6672, 0.8278, 0.6018], ["Ga", 0.5018, 0.9977, 0.6027], ["Ga", 0.6685, 0.3271, 0.6017], ["Ga", 0.8327, 0.6644, 0.6012], ["Ga", 0.8326, 0.159, 0.6038], ["N", 0.1684, 0.6626, 0.5886], ["N", 0.3342, 0.9947, 0.5887], ["N", 0.1673, 0.1627, 0.5888], ["N", 0.3345, 0.4958, 0.5884], ["N", 0.4985, 0.8288, 0.5898], ["N", 0.5, 0.3264, 0.5896], ["N", 0.6671, 0.6631, 0.5874], ["N", 0.834, 0.9964, 0.5882], ["N", 0.6687, 0.1615, 0.5885], ["N", 0.834, 0.4958, 0.5881], ["N", 0.0042, 0.8321, 0.5898], ["N", 0.001, 0.3284, 0.5906], ["Ga", 0.1672, 0.6665, 0.5468], ["Ga", 0.3335, 0.9993, 0.5469], ["Ga", 0.1668, 0.1663, 0.547], ["Ga", 0.3332, 0.4995, 0.5468], ["Ga", 0.4995, 0.8328, 0.5473], ["Ga", 0.4998, 0.3322, 0.5471], ["Ga", 0.6667, 0.6664, 0.5462], ["Ga", 0.8336, 1.0, 0.5468], ["Ga", 0.6671, 0.1658, 0.5468], ["Ga", 0.8334, 0.4995, 0.5465], ["Ga", 0.0011, 0.8337, 0.5472], ["Ga", 0.0, 0.3323, 0.5475], ["N", 0.0, 0.5, 0.533], ["N", 0.1667, 0.8333, 0.533], ["N", 0.0, 0.0, 0.533], ["N", 0.1667, 0.3333, 0.533], ["N", 0.3333, 0.6667, 0.533], ["N", 0.3333, 0.1667, 0.533], ["N", 0.5, 0.5, 0.533], ["N", 0.6667, 0.8333, 0.533], ["N", 0.5, 0.0, 0.533], ["N", 0.6667, 0.3333, 0.533], ["N", 0.8333, 0.6667, 0.533], ["N", 0.8333, 0.1667, 0.533], ["Ga", 0.0, 0.5, 0.491], ["Ga", 0.1667, 0.8333, 0.491], ["Ga", 0.0, 0.0, 0.491], ["Ga", 0.1667, 0.3333, 0.491], ["Ga", 0.3333, 0.6667, 0.491], ["Ga", 0.3333, 0.1667, 0.491], ["Ga", 0.5, 0.5, 0.491], ["Ga", 0.6667, 0.8333, 0.491], ["Ga", 0.5, 0.0, 0.491], ["Ga", 0.6667, 0.3333, 0.491], ["Ga", 0.8333, 0.6667, 0.491], ["Ga", 0.8333, 0.1667, 0.491], ["N", 0.1667, 0.6667, 0.4772], ["N", 0.3333, 1.0, 0.4772], ["N", 0.1667, 0.1667, 0.4772], ["N", 0.3333, 0.5, 0.4772], ["N", 0.5, 0.8333, 0.4772], ["N", 0.5, 0.3333, 0.4772], ["N", 0.6667, 0.6667, 0.4772], ["N", 0.8333, 1.0, 0.4772], ["N", 0.6667, 0.1667, 0.4772], ["N", 0.8333, 0.5, 0.4772], ["N", 0.0, 0.8333, 0.4772], ["N", 1.0, 0.3333, 0.4772], ["Ga", 0.1667, 0.6667, 0.4352], ["Ga", 0.3333, 1.0, 0.4352], ["Ga", 0.1667, 0.1667, 0.4352], ["Ga", 0.3333, 0.5, 0.4352], ["Ga", 0.5, 0.8333, 0.4352], ["Ga", 0.5, 0.3333, 0.4352], ["Ga", 0.6667, 0.6667, 0.4352], ["Ga", 0.8333, 1.0, 0.4352], ["Ga", 0.6667, 0.1667, 0.4352], ["Ga", 0.8333, 0.5, 0.4352], ["Ga", 0.0, 0.8333, 0.4352], ["Ga", 1.0, 0.3333, 0.4352], ["N", 0.0, 0.5, 0.4214], ["N", 0.1667, 0.8333, 0.4214], ["N", 0.0, 0.0, 0.4214], ["N", 0.1667, 0.3333, 0.4214], ["N", 0.3333, 0.6667, 0.4214], ["N", 0.3333, 0.1667, 0.4214], ["N", 0.5, 0.5, 0.4214], ["N", 0.6667, 0.8333, 0.4214], ["N", 0.5, 0.0, 0.4214], ["N", 0.6667, 0.3333, 0.4214], ["N", 0.8333, 0.6667, 0.4214], ["N", 0.8333, 0.1667, 0.4214], ["Ga", 0.0, 0.5, 0.3794], ["Ga", 0.1667, 0.8333, 0.3794], ["Ga", 0.0, 0.0, 0.3794], ["Ga", 0.1667, 0.3333, 0.3794], ["Ga", 0.3333, 0.6667, 0.3794], ["Ga", 0.3333, 0.1667, 0.3794], ["Ga", 0.5, 0.5, 0.3794], ["Ga", 0.6667, 0.8333, 0.3794], ["Ga", 0.5, 0.0, 0.3794], ["Ga", 0.6667, 0.3333, 0.3794], ["Ga", 0.8333, 0.6667, 0.3794], ["Ga", 0.8333, 0.1667, 0.3794], ["N", 0.1667, 0.6667, 0.3657], ["N", 0.3333, 1.0, 0.3657], ["N", 0.1667, 0.1667, 0.3657], ["N", 0.3333, 0.5, 0.3657], ["N", 0.5, 0.8333, 0.3657], ["N", 0.5, 0.3333, 0.3657], ["N", 0.6667, 0.6667, 0.3657], ["N", 0.8333, 1.0, 0.3657], ["N", 0.6667, 0.1667, 0.3657], ["N", 0.8333, 0.5, 0.3657], ["N", 0.0, 0.8333, 0.3657], ["N", 1.0, 0.3333, 0.3657], ["H", 0.3333, 1.0, 0.3438], ["H", 0.1667, 0.1667, 0.3438], ["H", 0.3333, 0.5, 0.3438], ["H", 0.5, 0.8333, 0.3438], ["H", 0.6667, 0.6667, 0.3438], ["H", 0.6667, 0.1667, 0.3438], ["H", 0.8333, 0.5, 0.3438], ["H", 0.0, 0.8333, 0.3438], ["H", 1.0, 0.3333, 0.3438], ["Ga", 0.001, 0.5063, 0.0006], ["Ga", 0.1696, 0.8422, 0.0005], ["Ga", 0.9928, 0.9994, 0.9999], ["Ga", 0.1614, 0.3312, 0.0012], ["Ga", 0.3307, 0.6723, 0.0018], ["Ga", 0.3339, 0.1723, 0.0002], ["Ga", 0.502, 0.5065, 0.9994], ["Ga", 0.6625, 0.8372, 0.0017], ["Ga", 0.5019, 0.0057, 0.9998], ["Ga", 0.6694, 0.3377, 0.9977], ["Ga", 0.8316, 0.6702, 0.9987], ["Ga", 0.8325, 0.1722, 0.9976], ["N", 0.1647, 0.6729, 0.0144], ["N", 0.3354, 0.006, 0.0144], ["N", 0.1627, 0.1657, 0.0136], ["N", 0.33, 0.5013, 0.0135], ["N", 0.4963, 0.8374, 0.0144], ["N", 0.5037, 0.3396, 0.0126], ["N", 0.6665, 0.6709, 0.0142], ["N", 0.8304, 0.0066, 0.0139], ["N", 0.6689, 0.1721, 0.013], ["N", 0.8333, 0.5049, 0.0131], ["N", 0.9998, 0.8367, 0.0131], ["N", 0.9982, 0.3373, 0.0135], ["Ga", 0.166, 0.6675, 0.056], ["Ga", 0.3339, 0.0007, 0.0558], ["Ga", 0.1661, 0.166, 0.0556], ["Ga", 0.3332, 0.5, 0.0556], ["Ga", 0.4997, 0.8344, 0.056], ["Ga", 0.5014, 0.3344, 0.055], ["Ga", 0.6669, 0.6669, 0.0556], ["Ga", 0.8331, 0.0017, 0.0556], ["Ga", 0.6676, 0.1677, 0.055], ["Ga", 0.8328, 0.5006, 0.0551], ["Ga", 0.9997, 0.8335, 0.0553], ["Ga", 0.9991, 0.3333, 0.0555], ["N", 0.0, 0.5, 0.0695], ["N", 0.1667, 0.8333, 0.0695], ["N", 0.0, 0.0, 0.0695], ["N", 0.1667, 0.3333, 0.0695], ["N", 0.3333, 0.6667, 0.0695], ["N", 0.3333, 0.1667, 0.0695], ["N", 0.5, 0.5, 0.0695], ["N", 0.6667, 0.8333, 0.0695], ["N", 0.5, 0.0, 0.0695], ["N", 0.6667, 0.3333, 0.0695], ["N", 0.8333, 0.6667, 0.0695], ["N", 0.8333, 0.1667, 0.0695], ["Ga", 0.0, 0.5, 0.1115], ["Ga", 0.1667, 0.8333, 0.1115], ["Ga", 0.0, 0.0, 0.1115], ["Ga", 0.1667, 0.3333, 0.1115], ["Ga", 0.3333, 0.6667, 0.1115], ["Ga", 0.3333, 0.1667, 0.1115], ["Ga", 0.5, 0.5, 0.1115], ["Ga", 0.6667, 0.8333, 0.1115], ["Ga", 0.5, 0.0, 0.1115], ["Ga", 0.6667, 0.3333, 0.1115], ["Ga", 0.8333, 0.6667, 0.1115], ["Ga", 0.8333, 0.1667, 0.1115], ["N", 0.1667, 0.6667, 0.1253], ["N", 0.3333, 1.0, 0.1253], ["N", 0.1667, 0.1667, 0.1253], ["N", 0.3333, 0.5, 0.1253], ["N", 0.5, 0.8333, 0.1253], ["N", 0.5, 0.3333, 0.1253], ["N", 0.6667, 0.6667, 0.1253], ["N", 0.8333, 1.0, 0.1253], ["N", 0.6667, 0.1667, 0.1253], ["N", 0.8333, 0.5, 0.1253], ["N", 0.0, 0.8333, 0.1253], ["N", 1.0, 0.3333, 0.1253], ["Ga", 0.1667, 0.6667, 0.1673], ["Ga", 0.3333, 1.0, 0.1673], ["Ga", 0.1667, 0.1667, 0.1673], ["Ga", 0.3333, 0.5, 0.1673], ["Ga", 0.5, 0.8333, 0.1673], ["Ga", 0.5, 0.3333, 0.1673], ["Ga", 0.6667, 0.6667, 0.1673], ["Ga", 0.8333, 1.0, 0.1673], ["Ga", 0.6667, 0.1667, 0.1673], ["Ga", 0.8333, 0.5, 0.1673], ["Ga", 0.0, 0.8333, 0.1673], ["Ga", 1.0, 0.3333, 0.1673], ["N", 0.0, 0.5, 0.1811], ["N", 0.1667, 0.8333, 0.1811], ["N", 0.0, 0.0, 0.1811], ["N", 0.1667, 0.3333, 0.1811], ["N", 0.3333, 0.6667, 0.1811], ["N", 0.3333, 0.1667, 0.1811], ["N", 0.5, 0.5, 0.1811], ["N", 0.6667, 0.8333, 0.1811], ["N", 0.5, 0.0, 0.1811], ["N", 0.6667, 0.3333, 0.1811], ["N", 0.8333, 0.6667, 0.1811], ["N", 0.8333, 0.1667, 0.1811], ["Ga", 0.0, 0.5, 0.2231], ["Ga", 0.1667, 0.8333, 0.2231], ["Ga", 0.0, 0.0, 0.2231], ["Ga", 0.1667, 0.3333, 0.2231], ["Ga", 0.3333, 0.6667, 0.2231], ["Ga", 0.3333, 0.1667, 0.2231], ["Ga", 0.5, 0.5, 0.2231], ["Ga", 0.6667, 0.8333, 0.2231], ["Ga", 0.5, 0.0, 0.2231], ["Ga", 0.6667, 0.3333, 0.2231], ["Ga", 0.8333, 0.6667, 0.2231], ["Ga", 0.8333, 0.1667, 0.2231], ["N", 0.1667, 0.6667, 0.2368], ["N", 0.3333, 1.0, 0.2368], ["N", 0.1667, 0.1667, 0.2368], ["N", 0.3333, 0.5, 0.2368], ["N", 0.5, 0.8333, 0.2368], ["N", 0.5, 0.3333, 0.2368], ["N", 0.6667, 0.6667, 0.2368], ["N", 0.8333, 1.0, 0.2368], ["N", 0.6667, 0.1667, 0.2368], ["N", 0.8333, 0.5, 0.2368], ["N", 0.0, 0.8333, 0.2368], ["N", 1.0, 0.3333, 0.2368], ["H", 0.3333, 1.0, 0.2587], ["H", 0.1667, 0.1667, 0.2587], ["H", 0.3333, 0.5, 0.2587], ["H", 0.5, 0.8333, 0.2587], ["H", 0.6667, 0.6667, 0.2587], ["H", 0.6667, 0.1667, 0.2587], ["H", 0.8333, 0.5, 0.2587], ["H", 0.0, 0.8333, 0.2587], ["H", 1.0, 0.3333, 0.2587], ["O", 0.3363, 0.4293, 0.904], ["Hf", 0.3643, 0.0355, 0.9397], ["O", 0.8638, 0.727, 0.8634], ["O", 0.3348, 0.8165, 0.6921], ["Zr", 0.7654, 0.8033, 0.9391], ["O", 0.7103, 0.3495, 0.9588], ["O", 0.5028, 0.0214, 0.9606], ["Hf", 0.1231, 0.1372, 0.7603], ["O", 0.5124, 0.6609, 0.6931], ["O", 0.6825, 0.8289, 0.6404], ["O", 0.69, 0.4719, 0.6956], ["O", 0.6701, 0.9902, 0.6905], ["Hf", 0.1432, 0.4284, 0.8799], ["O", 0.3024, 0.658, 0.9622], ["Zr", 0.2985, 0.2332, 0.8891], ["O", 0.5773, 0.9873, 0.745], ["O", 0.1184, 0.9961, 0.7945], ["Hf", 0.6107, 0.3028, 0.8667], ["O", 0.1749, 0.2784, 0.8602], ["O", 0.2009, 0.8162, 0.6429], ["O", 0.9329, 0.0038, 0.8387], ["O", 0.6493, 0.8389, 0.9627], ["Hf", 0.8199, 0.4514, 0.7263], ["Zr", 0.9367, 0.5994, 0.8688], ["O", 0.9873, 0.6002, 0.91], ["O", 0.9154, 0.3532, 0.7443], ["O", 0.0062, 0.1521, 0.694], ["Hf", 0.4932, 0.8151, 0.7204], ["O", 0.6971, 0.323, 0.6414], ["O", 0.2425, 0.075, 0.8561], ["O", 0.0732, 0.6847, 0.8045], ["Hf", 0.9894, 0.1458, 0.9336], ["O", 0.1415, 0.7618, 0.8598], ["O", 0.1695, 0.3316, 0.7426], ["O", 0.0135, 0.5231, 0.9602], ["O", 0.8374, 0.3316, 0.6914], ["Zr", 0.6612, 0.635, 0.7146], ["O", 0.8234, 0.7451, 0.7931], ["O", 0.8384, 0.636, 0.7393], ["O", 0.1933, 0.2595, 0.7949], ["O", 0.006, 0.5201, 0.6419], ["Hf", 0.3129, 0.4957, 0.9441], ["O", 0.8624, 0.2056, 0.9574], ["O", 0.7359, 0.4607, 0.8386], ["O", 0.224, 0.5712, 0.9125], ["O", 0.9772, 0.9279, 0.7474], ["O", 0.3087, 0.6233, 0.6427], ["Hf", 0.0345, 0.3251, 0.7136], ["Hf", 0.1644, 0.69, 0.9347], ["O", 0.1973, 0.3221, 0.6427], ["Hf", 0.6768, 0.1566, 0.6693], ["O", 0.8651, 0.9702, 0.9074], ["Hf", 0.679, 0.5899, 0.818], ["Zr", 0.3426, 0.492, 0.7712], ["O", 0.6855, 0.156, 0.8004], ["O", 0.6326, 0.7134, 0.9017], ["O", 0.4843, 0.5234, 0.9606], ["O", 0.9485, 0.9893, 0.9611], ["Zr", 0.3685, 0.4963, 0.6671], ["O", 0.1971, 0.856, 0.9603], ["Hf", 0.0279, 0.798, 0.78], ["Hf", 0.1723, 0.6477, 0.6688], ["O", 0.6489, 0.2935, 0.7431], ["Zr", 0.4622, 0.2798, 0.7202], ["O", 0.0469, 0.4935, 0.8528], ["Hf", 0.5885, 0.9842, 0.826], ["Hf", 0.3396, 0.9858, 0.6686], ["O", 0.2912, 0.872, 0.908], ["Hf", 0.2095, 0.6535, 0.8283], ["Zr", 0.8089, 0.9501, 0.6681], ["O", 0.767, 0.3759, 0.8928], ["O", 0.8266, 0.6482, 0.6398], ["O", 0.836, 0.806, 0.6934], ["O", 0.8089, 0.1302, 0.6434], ["O", 0.6233, 0.6897, 0.8443], ["O", 0.2573, 0.5566, 0.7987], ["O", 0.498, 0.1467, 0.6914], ["O", 0.8831, 0.0983, 0.7628], ["O", 0.9935, 0.0152, 0.6426], ["Hf", 0.7291, 0.1619, 0.7609], ["O", 0.3384, 0.3136, 0.6892], ["O", 0.1535, 0.1404, 0.916], ["Zr", 0.3202, 0.9464, 0.8673], ["O", 0.5072, 0.4672, 0.7361], ["O", 0.8233, 0.6885, 0.9598], ["O", 0.1229, 0.7971, 0.7446], ["O", 0.6642, 0.7915, 0.7388], ["Zr", 0.1636, 0.1541, 0.6673], ["Zr", 0.7934, 0.8749, 0.8684], ["O", 0.9917, 0.6281, 0.6927], ["O", 0.1566, 0.3222, 0.9603], ["O", 0.3841, 0.6549, 0.7457], ["O", 0.2993, 0.1159, 0.642], ["O", 0.2981, 0.163, 0.7434], ["O", 0.648, 0.8842, 0.7983], ["O", 0.4304, 0.1554, 0.8992], ["O", 0.3242, 0.5902, 0.8589], ["O", 0.5275, 0.1095, 0.8511], ["O", 0.6732, 0.9566, 0.8595], ["Hf", 0.4863, 0.58, 0.8755], ["O", 0.169, 0.983, 0.69], ["Zr", 0.016, 0.8186, 0.7134], ["Zr", 0.1264, 0.1246, 0.8292], ["Zr", 0.8595, 0.3762, 0.9341], ["O", 0.1723, 0.4866, 0.6911], ["O", 0.9899, 0.3029, 0.9076], ["O", 0.495, 0.4004, 0.867], ["O", 0.5055, 0.0236, 0.6425], ["Hf", 0.8294, 0.5049, 0.6612], ["O", 0.3347, 0.1661, 0.9614], ["Hf", 0.7825, 0.8905, 0.7713], ["O", 0.3785, 0.8541, 0.833], ["O", 0.5113, 0.5122, 0.795], ["O", 0.4996, 0.5005, 0.6405]]}, "definitions": "The barrier for holes is the channel's valence edge less the insulator's, and that for electrons is the insulator's conduction edge less the channel's. By our own rule, the glass's valence edge passes over one filled level for every 20 anions, which in oxides usually puts it 0.2 to 0.7 eV under the highest, and with nitrogen can put it further. Its conduction edge passes over up to as many empty levels that are spread over fewer than ten atoms.", "run_times": ["r²SCAN and HSE06 on the channel's crystal (4 atoms): 11 s on 16 vCPUs (Intel Xeon).", "melt, quench and vibrations of the glass with PET-MAD, 6 runs (99 atoms): 1,323 to 3,395 s each on 4 vCPUs (AMD EPYC, Intel Xeon).", "r²SCAN relaxation of the glass in the DFT code, 6 runs (99 atoms): 97 to 280 s each on 16 vCPUs (AMD EPYC, Intel Xeon).", "levels of the glass in the DFT code, once with HSE06 and twice with dielectric-dependent PBE0, 6 runs (99 atoms): 339 to 911 s each on 16 vCPUs (AMD EPYC, Intel Xeon).", "melt and quench of the insulator on the channel with PET-MAD, 10 runs (282 atoms): 814 to 1,412 s each on 16 vCPUs (AMD EPYC, Intel Xeon).", "r²SCAN relaxation of the stack in the DFT code, 10 runs (372 atoms): 387 to 1,200 s each on 16 vCPUs (AMD EPYC, Intel Xeon)."]}